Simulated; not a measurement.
{"formula": "CaAu4Zn2", "space_group": "I4/mmm", "property": "Bader charges", "method": {"name": "r²SCAN, with Bader's analysis of the density", "program": "our DFT code", "known_error": "In our tests on over 100 crystals, our DFT code's and VASP's mean charges of an element differed by 0.01 e in the median, and by about 0.3 e at most, in perchlorates, where our DFT code's match a calculation with all the electrons."}, "notes": ["A Bader charge is not an oxidation state: in a salt it's usually smaller, and in an alloy it also counts how the atoms share the space.", "Our own script averages the atoms' charges, and gives any maximum of the density on a bond between two like atoms of a non-metal or metalloid to those atoms.", "Electrons between the atoms, as in an electride, count as an atom's unless the density has a maximum there.", "The values leave out spin–orbit coupling."], "values": {"mean_charges_e": {"Ca": 1.46, "Au": -0.62, "Zn": 0.52}, "mean_basin_volumes_Å3": {"Ca": 12.8, "Au": 22.4, "Zn": 12.7}}, "structure": {"cell": {"a": 6.94, "c": 5.306}, "sites": [["Ca", "2a", 0, 0, 0], ["Au", "8h", 0.2994, 0.2994, 0], ["Zn", "4d", 0, 0.5, 0.25]], "relaxed_in": "r²SCAN", "starting_structure": "a calculated one, made by putting other elements into a structure from the Materials Project or the Crystallography Open Database and relaxing it with the learned potential PET-OMat"}, "ground_state": {"method": "r²SCAN", "program": "our DFT code", "energy_above_hull_meV_per_atom": 0, "magnetic_order": "none"}, "run_times": {"this_property": ["Our DFT code, r²SCAN single point with Bader charges (7 atoms, 720 k-points): 17 s on 4 vCPUs (AMD EPYC)."]}}